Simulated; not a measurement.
{"material": "Fm-3m VN(100) on Fm-3m LaH₂(111)", "family": "joints between two conductors", "design": {"substrate": "LaH2", "film": "VN", "fit": 1}, "method": "One abrupt interface between two stoichiometric slabs in vacuum, at 0 K, with the film strained to the substrate. Indices are on the axes of each space group's standard setting. Each crystal was relaxed beforehand in r²SCAN+rVV10 in VASP. The learned potential PET-MAD ranked its faces and endings, and with D3 chose the arrangement, and but for magnetic metals and some other magnets set the film's thinning and inner displacements and each slab's far face, which DFT holds as they are. r²SCAN+rVV10 in our DFT code (PAW, 480 eV, dipole correction) relaxed up to 6 Å on each side of the interface, and the same atoms of each slab alone, for up to three pairs of endings. The values are those of the pair with the highest work of separation less the cost of its two cuts, which is the potential's less what the bare slabs gain in DFT.", "check_against_measurements": {"summary": "The works were compared with published values for 30 pairs. The 6 pairs of solid elements, whose values rest on estimated surface energies, were 0.27 J/m² off (root mean square), but the 24 of a metal on a carbide, nitride or boride, mostly measured as liquid drops and then raised by 28% (the median by which the solid metals' calculated surface energies exceed their liquids' measured surface tensions), were 1.3 J/m² too high on average, and their differences hardly beat predicting none (1.15 against 1.26 J/m²). The work functions of 41 faces, nearly all of elements, were 0.31 eV off, and 0.11 eV too low on average. Works between other compounds, and the distance, are unchecked. About a fifth of the library was added after this comparison: most of its magnets, ordered alloys and semimetals, every crystal of over 24 atoms, and those with Pr, Nd or a noble gas.", "properties": {"work of separation": {"bar": "missed, with an error in a change of 1.18 J/m², against a bar of 0.45 and 1.44 for predicting no change", "least_change_taken_as_resolved": "1.45 J/m²"}, "contact potential": {"bar": "missed, with an error in a change of 0.41 eV, against a bar of 0.30 and 0.82 for predicting no change", "least_change_taken_as_resolved": "0.45 eV"}}}, "warnings": ["VN is taken to have no magnetic order, and so has no spin here, whether or not r²SCAN would give it a moment.", "Nothing tests how far the two crystals would react in time, or whether this interface could be grown. Other faces, endings or oxygen contents can give very different values."], "caution": "Some of these results are doubtful; see the notes after them.", "substrate": {"formula": "LaH2", "space_group": "Fm-3m", "lattice_lengths_A": [5.651, 5.651, 5.651], "face": "(111)", "cells_in_the_ending": 1, "outer_planes_before_relaxing": "H, La at 0.8 Å, H at 1.6 Å", "on_the_relaxed_bare_face": "each element's outermost atom lies at a depth of 0.0 Å for H and 0.9 Å for La", "bare_work_function_eV": 2.58}, "film": {"formula": "VN", "space_group": "Fm-3m", "lattice_lengths_A": [4.099, 4.099, 4.099], "face": "(100)", "cells_in_the_ending": 1, "outer_planes_before_relaxing": "VN, VN at 2.0 Å", "on_the_relaxed_bare_face": "each element's outermost atom lies at a depth of 0.0 Å for N and 0.3 Å for V", "note": "The lattice lengths are the unstrained crystal's, and the bare levels the strained film's.", "bare_work_function_eV": 3.76}, "fit": "5 cells of VN(100) on 3 of LaH₂(111), with [001] along [10-1], in 41.5 Å² and 96 atoms; the film is strained by +1.3% and −2.5% in the plane and +0.6% along its normal", "values": {"work_of_separation_J_per_m2": 1.76, "shortest_distance_across_A": 1.9, "contact_potential_eV": 1.18}, "standard_errors": {}, "definitions": {"work_of_separation_J_per_m2": "The energy to part the interface into two relaxed slabs, with the film still strained.", "shortest_distance_across_A": "The shortest distance between an atom of the substrate and one of the film.", "contact_potential_eV": "The film's work function less the substrate's, on the bare faces that join."}, "search": ["the learned potential PET-MAD, with D3's dispersion, relaxed 32 placings, and has a work of separation of 1.70 J/m² for this one", "LaH₂ ends, before relaxing and in one cell of its face, in H, La at 0.8 Å, H at 1.6 Å", "VN ends, before relaxing and in one cell of its face, in VN, VN at 2.0 Å"], "other_endings": [], "bonding": "shortest distance across 1.90 Å (V–H, the film's atom first); contacts within 1.17 times their covalent radii and 0.7 Å of both atoms' shortest: V–H 4.8 per nm² at 1.90 Å, N–La 12.1 per nm² at 2.49–3.17 Å, V–La 4.8 per nm² at 2.91–3.02 Å", "structure": {"cell_A": [[3.996, 0.0, 0.0], [-1.998, 10.381, 0.0], [0.0, 0.0, 38.4]], "symbols": "H La H H La H H La H H La H H La H H La H H La H H La H H La H H La H H La H H La H V N V N V N V N V N V N V N V N V N V N V N V N V N V N V N V N V N V N V N V N V N V N V N V N V N V N V N V N V N V N", "substrate_atoms": 36, "positions_from_the_learned_potential_A": [[-0.0, 2.31, 7.43], [2.0, 10.38, 8.32], [1.99, 1.15, 9.04], [4.0, 0.0, 10.66], [2.0, 1.15, 11.51], [0.0, 2.31, 12.33], [2.0, 1.15, 13.96], [0.0, 2.29, 14.72], [2.0, 10.37, 15.61], [0.01, 2.24, 17.14], [0.01, 0.05, 18.09], [2.0, 1.28, 18.66], [1.99, 5.77, 7.43], [2.0, 3.46, 8.32], [-0.01, 4.61, 9.04], [2.0, 3.46, 10.66], [0.0, 4.61, 11.51], [2.0, 5.77, 12.33], [-0.0, 4.61, 13.96], [2.0, 5.77, 14.74], [2.0, 3.46, 15.48], [2.0, 5.72, 17.16], [2.01, 3.48, 17.94], [0.01, 4.36, 18.65], [-0.0, 9.23, 7.43], [-0.0, 6.92, 8.32], [1.99, 8.07, 9.04], [-0.0, 6.92, 10.66], [2.0, 8.07, 11.51], [0.0, 9.23, 12.33], [2.0, 8.07, 13.96], [0.01, 9.24, 14.78], [0.0, 6.93, 15.58], [0.0, 9.39, 17.23], [0.01, 6.8, 18.06], [2.0, 8.06, 17.36], [0.03, 5.99, 30.72], [0.03, 3.92, 30.97], [2.03, 5.99, 28.91], [0.03, 5.99, 28.79], [0.03, 5.99, 26.75], [2.03, 5.99, 26.75], [1.97, 5.68, 24.84], [-0.01, 5.78, 24.69], [-0.01, 5.72, 22.55], [1.99, 5.8, 22.71], [2.01, 5.84, 20.74], [0.01, 5.96, 20.5], [0.03, 10.14, 30.72], [0.03, 8.07, 30.97], [2.03, 10.14, 28.91], [0.03, 10.14, 28.79], [0.03, 10.15, 26.75], [2.03, 10.15, 26.75], [1.99, 9.81, 24.86], [-0.0, 9.98, 24.7], [0.01, 10.05, 22.59], [2.01, 9.93, 22.79], [2.0, 9.79, 20.89], [0.01, 9.87, 20.42], [2.02, 8.07, 30.72], [2.03, 5.99, 30.97], [0.03, 8.07, 28.91], [2.03, 8.07, 28.79], [2.03, 8.07, 26.75], [0.03, 8.07, 26.75], [-0.0, 7.87, 24.82], [2.0, 7.81, 24.7], [2.01, 7.83, 22.59], [0.01, 7.87, 22.75], [0.01, 7.99, 20.85], [2.0, 7.85, 20.42], [2.02, 3.91, 30.72], [2.03, 1.84, 30.97], [0.03, 3.92, 28.91], [2.03, 3.92, 28.79], [2.03, 3.92, 26.75], [0.03, 3.92, 26.75], [0.05, 3.62, 24.82], [2.04, 3.71, 24.65], [2.03, 3.81, 22.43], [0.02, 3.67, 22.61], [0.02, 4.0, 20.62], [2.01, 3.74, 20.43], [0.03, 1.84, 30.72], [2.03, 10.15, 30.97], [2.03, 1.84, 28.91], [0.03, 1.84, 28.79], [0.03, 1.84, 26.75], [2.03, 1.84, 26.75], [1.97, 1.69, 24.8], [-0.01, 1.61, 24.67], [0.0, 1.57, 22.47], [2.0, 1.7, 22.62], [2.0, 1.41, 20.64], [0.01, 1.49, 20.44]], "relaxed_positions_A": [[-0.0, 2.31, 7.43], [2.0, 10.38, 8.32], [1.99, 1.15, 9.04], [4.0, 0.0, 10.66], [2.0, 1.15, 11.51], [0.0, 2.31, 12.33], [2.0, 1.15, 13.96], [-0.0, 2.29, 14.75], [2.0, 10.41, 15.55], [-0.0, 2.31, 17.15], [0.0, 0.13, 18.01], [2.0, 1.32, 18.68], [1.99, 5.77, 7.43], [2.0, 3.46, 8.32], [-0.01, 4.61, 9.04], [2.0, 3.46, 10.66], [0.0, 4.61, 11.51], [2.0, 5.77, 12.33], [0.0, 4.61, 13.96], [2.0, 5.77, 14.76], [2.0, 3.47, 15.46], [2.0, 5.78, 17.21], [2.0, 3.52, 17.92], [-0.0, 4.36, 18.68], [-0.0, 9.23, 7.43], [-0.0, 6.92, 8.32], [1.99, 8.07, 9.04], [-0.0, 6.92, 10.66], [2.0, 8.07, 11.51], [0.0, 9.23, 12.33], [2.0, 8.07, 13.96], [-0.0, 9.22, 14.84], [0.0, 6.88, 15.52], [0.0, 9.34, 17.34], [-0.0, 6.84, 18.02], [2.0, 8.14, 16.69], [-0.0, 6.05, 30.66], [0.0, 3.98, 30.92], [2.0, 6.05, 28.86], [0.0, 6.05, 28.74], [-0.0, 6.05, 26.7], [2.0, 6.05, 26.7], [2.0, 5.75, 24.79], [-0.0, 5.87, 24.62], [-0.0, 5.81, 22.46], [1.99, 5.89, 22.6], [2.0, 5.89, 20.65], [-0.0, 6.06, 20.4], [-0.0, 10.2, 30.66], [0.0, 8.13, 30.92], [2.0, 10.2, 28.86], [0.0, 10.2, 28.74], [-0.0, 10.21, 26.7], [2.0, 10.21, 26.7], [2.0, 9.84, 24.79], [0.0, 10.07, 24.63], [-0.0, 10.21, 22.54], [2.0, 10.01, 22.72], [1.99, 9.83, 20.83], [-0.0, 9.95, 20.37], [2.0, 8.13, 30.66], [2.0, 6.05, 30.92], [-0.0, 8.13, 28.86], [2.0, 8.13, 28.74], [2.0, 8.13, 26.7], [-0.0, 8.13, 26.7], [-0.01, 7.96, 24.74], [1.99, 7.87, 24.62], [2.0, 7.87, 22.56], [-0.0, 7.94, 22.66], [-0.0, 8.09, 20.77], [2.0, 7.91, 20.23], [2.0, 3.97, 30.66], [2.0, 1.9, 30.92], [-0.0, 3.98, 28.86], [2.0, 3.98, 28.74], [2.0, 3.98, 26.7], [-0.0, 3.98, 26.7], [-0.0, 3.69, 24.76], [2.0, 3.79, 24.59], [2.0, 3.9, 22.4], [-0.0, 3.76, 22.57], [-0.0, 4.08, 20.56], [2.0, 3.78, 20.39], [-0.0, 1.9, 30.66], [2.0, 10.21, 30.92], [2.0, 1.9, 28.86], [0.0, 1.9, 28.74], [-0.0, 1.9, 26.7], [2.0, 1.9, 26.7], [1.99, 1.76, 24.76], [-0.0, 1.68, 24.6], [-0.0, 1.68, 22.43], [2.0, 1.82, 22.56], [2.0, 1.47, 20.58], [-0.0, 1.59, 20.39]], "largest_force_eV_per_A": 0.076}, "notes_on_the_results": {"warnings": ["The joined cell has rearranged, moving an atom of H in LaH₂ by 2.2 Å, and another search could end elsewhere."]}, "run_times": ["structure search with the learned potential PET-MAD and D3 (96 atoms): 156 s on 16 vCPUs (Intel Xeon).", "r²SCAN+rVV10 relaxation of a slab in our DFT code, 3 runs (36 to 96 atoms): 21 to 394 s each on 16 vCPUs (AMD EPYC, Intel Xeon).", "r²SCAN+rVV10 single point of a slab in our DFT code, 3 runs (36 to 96 atoms): 21 to 154 s each on 16 vCPUs (AMD EPYC)."]}